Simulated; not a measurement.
{"formula": "MgIrCuSn", "space_group": "F-43m", "property": "Mössbauer parameters", "of": {"nucleus": "119Sn"}, "method": {"name": "r²SCAN", "program": "dft", "known_error": "In our tests its isomer shifts missed 27 measured ones by 0.12 mm/s on average, and its splittings were typically a quarter off, and too large for tin(II)."}, "notes": ["The parameters are for atoms at rest. Velocities are for the γ ray of 23.87 keV.", "The isomer shift is against CaSnO₃ or SnO₂, from the density at the nucleus by a straight line that is fitted to the measured shifts of 27 sites. How well it ranks similar crystals hasn't been tested.", "The values leave out spin–orbit coupling."], "caution": "The crystal's structure or ground state is in some doubt; see the notes after the results.", "values": {"sites": {"Sn": {"isomer_shift_mm_per_s": 1.21, "quadrupole_splitting_mm_per_s": 0}}}, "structure": {"cell": {"a": 6.326}, "sites": [["Mg", "4a", 0, 0, 0], ["Ir", "4c", 0.25, 0.25, 0.25], ["Cu", "4d", 0.75, 0.75, 0.75], ["Sn", "4b", 0.5, 0.5, 0.5]], "relaxed_in": "r²SCAN", "starting_structure": "a calculated one from the Alexandria database"}, "ground_state": {"method": "r²SCAN", "program": "dft", "energy_above_hull_meV_per_atom": 106, "magnetic_order": "none"}, "notes_on_the_results": {"notes": ["By Löwdin's projections, Sn's valence shell holds 1.44 s and 3.36 p electrons. These counts move charge from anions to cations, so they compare only between sites with like neighbours, and to about 0.03 electron. In a few test crystals an s electron was worth about +3.6 mm/s of shift, and a p electron −0.4.", "The remaining notes are on the crystal's structure and ground state.", "The crystal's relaxation moved far from the starting structure.", "The crystal's relaxation began in space group I-4m2 with 4 atoms in the primitive cell, and ended within 0.03 Å of the higher symmetry of space group F-43m."]}, "run_times": {"this_property": ["r²SCAN single point with electric field gradients (4 atoms, 25×25×25 k-mesh): 23 s on 16 vCPUs (AMD EPYC).", "r²SCAN single point with electric field gradients (4 atoms, 18×18×18 k-mesh): 40 s on 4 vCPUs (AMD EPYC).", "r²SCAN single point (4 atoms, 15×15×15 k-mesh): 53 s on 4 vCPUs (Intel Xeon).", "Together these used 12 vCPU-minutes."]}}